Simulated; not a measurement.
{"formula": "LaBO3", "space_group": "Pnma", "property": "surface energy and band edges", "of": {"face": "(1 0 1)", "termination": "2 O, with La at 0.33 Å beneath it as cut"}, "method": {"name": "r²SCAN on a slab, with HSE06 for the band edges that are marked so", "program": "dft", "known_error": "In our tests on ten faces, ionisation energies were on average 0.4 eV off in HSE06 and 0.8 in r²SCAN, and up to 1.1 and 1.7 too low (MgO), and seven faces' affinities 0.3 and 0.4 eV off on average, and up to 0.9 and 1.2; the surface energy is untested."}, "notes": ["The band edges are the crystal's own, and leave out the face's states in the gap.", "The cut breaks 15.4 La–O (2.49 to 2.63 Å) bonds per nm², for the two new faces together.", "The slab is bare and stoichiometric. A learned potential (PET-OMat) chose its cut and starting positions, from which r²SCAN relaxed it, with its middle held. A reconstruction may have been missed.", "The remaining notes are on the crystal's structure and ground state.", "The gap in r²SCAN is typically 20 to 30% too narrow, by our tests."], "caution": "Some of these results are doubtful; see the notes after them.", "structure": {"cell": {"a": 5.864, "b": 5.116, "c": 8.266}, "sites": [["La", "4c", 0.2436, 0.25, 0.0845], ["B", "4c", 0.0825, 0.25, 0.7395], ["O", "4c", 0.0958, 0.25, 0.5742], ["O", "8d", 0.0869, 0.0183, 0.8236]], "relaxed_in": "r²SCAN", "starting_structure": "a measured one from the Crystallography Open Database", "slab": {"atoms": 100, "thickness_A": 23.9, "surface_cell": {"a": 5.12, "b": 10.14, "gamma": 90.0}}}, "values": {"surface_energy_J_per_m2": 0.82, "ionisation_energy_eV": 5.88, "electron_affinity_eV": 0.63, "ionisation_energy_hse06_eV": 6.64, "electron_affinity_hse06_eV": -0.04, "gap_at_face_eV": 4.68, "filled_surface_states_above_valence_top_eV": 0.2, "empty_surface_states_below_conduction_bottom_eV": 0.38, "tensile_surface_stress_averaged_over_directions_N_per_m": 0.3, "outer_atoms_move_out_from_slab_middle_A": {"O": -0.11}}, "ground_state": {"method": "r²SCAN", "program": "dft", "energy_above_hull_meV_per_atom": 0, "magnetic_order": "none"}, "notes_on_the_results": {"notes": ["The lowest of the face's empty states lies only 1.00 eV under the vacuum level, and so may reach well outside the face."]}, "run_times": {"this_property": ["The learned potential PET-OMat, first guess at the structure, which DFT may not use (20 atoms): 12 s on 4 vCPUs (AMD EPYC).", "The learned potential PET-OMat, screening and relaxations of candidate slabs, 3 runs (at most 128 atoms): from 80 s (1 face) to 13 min (14 faces) on 16 vCPUs, summing to 16 min.", "r²SCAN relaxation in a fixed cell, 6 runs (cell with vacuum): from 17 s (40 atoms, 12 k-points, 7 steps) to 57 s (100 atoms, 8 k-points, 6 steps) on 16 vCPUs (AMD EPYC), summing to 3.1 min.", "r²SCAN single point, 7 runs (cell with vacuum): from 12 s (60 atoms, 6 k-points) to 37 s (100 atoms, 8 k-points) on 16 vCPUs (AMD EPYC), summing to 2.4 min.", "r²SCAN single point, 5 runs: from 9 s (20 atoms, 60 k-points) to 24 s (40 atoms, 6 k-points, cell with vacuum) on 4 vCPUs (AMD EPYC), summing to 74 s.", "r²SCAN single point with band energies, 3 runs (cell with vacuum): from 40 s (60 atoms, 16 k-points, bands at 28 k-points) to 72 s (100 atoms, 8 k-points, bands at 18 k-points) on 16 vCPUs (AMD EPYC), summing to 2.6 min.", "r²SCAN single point with band energies, 2 runs (20 atoms, bands at 1 k-point): 7 s (24 k-points) and 8 s (36 k-points) on 4 vCPUs (AMD EPYC).", "HSE06 single point with band energies (20 atoms, 24 k-points, bands at 5 k-points): 19 s on 16 vCPUs (AMD EPYC).", "HSE06 single point, 3 runs (cell with vacuum): from 5.1 min (40 atoms, 9 k-points) to 58 min (60 atoms, 6 k-points) on 16 vCPUs (AMD EPYC), summing to 70 min.", "Together these used 25 vCPU-hours.", "These runs were for 3 cuts of its faces together."]}}